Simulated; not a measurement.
{"material": "amorphous SiO₂/largely crystalline HfO₂ with an oxide layer of 75% La and 25% Rb", "family": "dipole layers between amorphous silica and largely crystalline hafnia", "design": {"dopant": "Rb", "codopant": "La", "share": 75}, "added_cations_1e14_per_cm2": {"La": 5.44, "Rb": 1.81}, "method": "Learned potentials made this structure. NEP89 quenched the two films, and PET-MAD relaxed them, and then, with every mass set to 25 u, melted the middle of the stack at 5000 K, held it at 3200 K for 4.5 ps, cooled it to 1400 K in 9 ps and then to 100 K, and relaxed it. r²SCAN at 500 eV (PAW, Γ point, dipole correction) then relaxed it for up to 12 steps, towards 0.12 eV/Å. Atoms tagged 0 stayed where the potentials put them, and those tagged 2 moved as one body. The undoped stacks' and crystalline oxides' values were calculated beforehand in the DFT code, with the same PAW files. A threshold shift is the vacuum step of a blank, which is the same stack with a layer of HfO₂, less this stack's.", "check_against_measurements": "This method missed its check: for six elements, differences between mean shifts were 0.32 V off, where 0.25 was allowed and predicting no change gives 0.44. That supports a large change's direction, and not its size. The other quantities are unchecked. No measured shift was compared for Rb.", "limits": "There is no silicon channel, gate metal or fixed charge, and the layer was put at the interface by hand. The potentials have no explicit long-range electrostatics. PET-MAD's energies favour large dipoles more than r²SCAN's do, so it probably exaggerates differences between layers. The slab's free faces can set its gap. The melt's height is fixed by an assumed volume for each oxide, which the added thickness mostly repeats.", "note": "This is one small glass. Its step scatters from glass to glass by 0.6 to 1.2 V, depending on the layer, so only the mean of many is a prediction. A state's shares are as the DFT code divides it among the atoms, and another division would give other shares.", "zero_of_the_shifts": "The blank only adds HfO₂ to HfO₂, which should shift nothing, yet its vacuum step lies 0.26 ± 0.05 V from that of the stack with no layer, for an unknown cause. So the zero of these shifts is unsure by about that much, and those from the blank were mostly more negative than the measured ones.", "threshold_shift_of_all_cells_V": {"mean": -1.153, "standard_error": 0.085, "cells": 126, "mean_from_the_stack_with_no_layer": -0.885}, "r2SCAN": {"vacuum_step_hafnia_less_silica_eV": -0.364, "slab_gap_eV": 3.924, "highest_filled_state_shares": {"Si": 0.0, "O": 0.95, "Hf": 0.04, "Rb": 0.0, "La": 0.0}, "lowest_empty_state_shares": {"Si": 0.06, "O": 0.57, "Hf": 0.02, "Rb": 0.11, "La": 0.24}, "threshold_shift_V": -1.431, "largest_force_left_eV_per_angstrom": 0.09, "dopants": {"La": {"effective_coordination_number": 5.29, "oxygen_bond_angstrom": 2.394, "share_of_its_oxygens_on_Si": 0.29, "share_of_its_oxygens_on_Hf": 0.67}, "Rb": {"effective_coordination_number": 4.57, "oxygen_bond_angstrom": 2.85, "share_of_its_oxygens_on_Si": 0.7, "share_of_its_oxygens_on_Hf": 0.3}}, "Si_O_Si_bridges": 44, "oxygens_on_one_Si": 8, "O_O_bonds": 0}, "structure_from_the_learned_potentials": {"cell_angstrom": [10.5, 10.5, 30.0], "elements": "Si O O Si O O Si O O O O O O O O O O O Si Si O Si O O O O Si Si O O Si O O Si Si O Si O Si Si O O O O Si Si O O O O O O O Si Si O O O Si Si Si O O Si O O O Si O O O Si O O O O Hf O O O O Hf O O O O Hf O O O O O O Hf O Hf O O Hf O O O O Hf Hf Hf Hf Hf O Hf Hf Hf Hf O Hf Hf Hf O Hf O O O O Hf O Hf O O O O O O O O O O Hf O O Hf O Hf O O Rb O O La O O O O Rb O La O O La La La La O", "tags": "001001101000110110010000100110111011001001111000011011011100100101110101111211211112112222121222212212221121211121221122111221112212122211222112111111111111111111", "positions_angstrom": [[9.808, 4.388, 6.247], [6.827, 3.411, 8.041], [8.32, 9.269, 12.001], [0.954, 9.727, 6.694], [6.502, 7.398, 5.698], [4.836, 6.732, 10.168], [2.971, 4.476, 9.35], [2.878, 5.903, 8.603], [8.61, 7.382, 10.036], [0.759, 0.532, 5.709], [5.803, 4.938, 6.25], [9.678, 7.114, 7.702], [7.081, 6.697, 15.495], [4.35, 0.86, 11.836], [9.866, 4.404, 7.862], [3.036, 8.358, 9.431], [9.791, 1.022, 12.028], [4.779, 7.23, 7.536], [6.358, 0.833, 6.682], [8.522, 0.197, 11.375], [8.28, 4.0, 5.853], [10.03, 7.358, 6.139], [0.396, 3.266, 5.754], [7.738, 0.859, 7.581], [6.351, 4.468, 10.48], [0.888, 8.255, 6.013], [6.811, 3.658, 6.444], [9.983, 6.893, 10.816], [2.348, 9.813, 11.49], [4.859, 0.7, 7.399], [0.06, 4.15, 9.296], [2.925, 7.28, 11.884], [5.564, 3.033, 12.474], [3.263, 0.778, 7.833], [5.837, 3.431, 9.308], [3.168, 4.81, 10.952], [3.914, 7.117, 8.879], [10.159, 9.804, 7.716], [5.748, 1.676, 11.589], [6.037, 6.415, 6.894], [4.265, 3.652, 8.86], [10.049, 2.975, 10.301], [5.842, 1.976, 10.004], [1.611, 3.719, 9.064], [3.99, 6.129, 11.428], [0.844, 1.93, 6.559], [7.196, 6.24, 8.052], [6.655, 10.052, 5.701], [10.175, 5.834, 5.572], [1.801, 1.835, 11.421], [9.661, 6.698, 12.354], [2.39, 1.992, 7.122], [0.671, 7.994, 10.605], [2.926, 0.759, 11.011], [7.415, 8.677, 6.096], [7.184, 1.032, 11.937], [0.009, 5.53, 10.124], [3.202, 0.864, 9.44], [9.21, 0.554, 8.228], [8.287, 7.394, 8.471], [0.241, 2.326, 11.643], [6.299, 2.237, 5.838], [8.869, 8.301, 5.451], [2.204, 8.353, 10.834], [10.222, 1.77, 7.759], [7.403, 4.843, 13.086], [9.701, 6.679, 17.006], [6.201, 4.492, 12.117], [7.6, 8.695, 7.738], [8.852, 0.308, 9.784], [2.43, 9.941, 7.362], [10.096, 9.405, 15.563], [4.672, 5.514, 18.862], [8.047, 8.203, 18.902], [7.75, 2.823, 18.505], [6.247, 9.062, 24.537], [6.262, 4.21, 19.072], [1.065, 2.908, 18.333], [2.749, 9.064, 24.539], [7.675, 5.592, 18.679], [9.714, 5.477, 20.817], [0.848, 6.664, 20.431], [6.108, 2.7, 20.42], [4.494, 6.659, 22.535], [4.221, 8.4, 19.456], [1.085, 5.737, 18.674], [4.492, 2.661, 24.111], [9.745, 6.623, 24.496], [0.996, 9.383, 22.726], [2.746, 3.809, 24.549], [0.97, 0.288, 18.897], [6.243, 1.368, 24.482], [6.442, 9.234, 17.239], [2.746, 10.498, 23.006], [0.988, 1.413, 22.526], [6.248, 10.499, 23.009], [4.492, 1.408, 22.526], [2.971, 2.791, 20.109], [9.747, 0.003, 23.012], [9.747, 9.066, 24.544], [7.952, 0.229, 18.962], [4.497, 9.381, 22.72], [7.996, 1.412, 22.53], [4.497, 7.915, 24.116], [9.792, 9.511, 19.302], [8.035, 7.853, 16.82], [0.993, 2.661, 24.116], [1.193, 7.303, 17.057], [6.24, 3.81, 24.539], [1.065, 1.877, 20.114], [8.046, 6.746, 20.4], [8.066, 1.698, 20.351], [7.998, 7.915, 24.116], [6.332, 7.875, 20.676], [6.244, 5.249, 23.015], [2.744, 5.25, 23.022], [4.432, 1.492, 20.472], [0.684, 8.253, 15.232], [0.996, 7.917, 24.121], [9.744, 1.37, 24.487], [9.682, 0.274, 20.874], [4.565, 0.426, 18.694], [6.961, 2.024, 15.139], [9.746, 5.253, 23.022], [7.999, 6.661, 22.534], [4.6, 6.688, 20.45], [6.287, 5.391, 20.902], [2.259, 5.851, 16.335], [7.996, 4.135, 22.729], [8.0, 9.384, 22.724], [9.756, 9.323, 17.189], [2.746, 6.622, 24.492], [9.754, 2.764, 20.271], [2.742, 1.368, 24.477], [0.995, 4.136, 22.734], [6.249, 6.619, 24.487], [6.212, 9.326, 19.294], [2.801, 0.209, 20.828], [4.491, 4.132, 22.724], [7.994, 2.663, 24.116], [9.743, 3.812, 24.548], [2.752, 9.67, 18.806], [8.936, 3.878, 15.851], [0.992, 6.664, 22.538], [1.096, 5.58, 13.874], [2.735, 5.908, 20.89], [2.574, 8.912, 17.047], [6.793, 4.397, 15.504], [10.475, 0.371, 15.072], [0.161, 3.234, 12.934], [8.602, 8.874, 15.057], [5.08, 5.681, 12.529], [2.753, 10.007, 14.555], [6.178, 0.167, 20.876], [7.801, 7.474, 13.295], [9.733, 7.996, 20.662], [5.37, 3.432, 17.371], [9.166, 2.107, 14.378], [6.492, 1.2, 17.108], [9.693, 4.287, 18.093], [2.875, 4.282, 17.968], [1.212, 8.255, 19.148]]}, "structure_after_r2SCAN": {"cell_angstrom": [10.5, 10.5, 30.0], "elements": "Si O O Si O O Si O O O O O O O O O O O Si Si O Si O O O O Si Si O O Si O O Si Si O Si O Si Si O O O O Si Si O O O O O O O Si Si O O O Si Si Si O O Si O O O Si O O O Si O O O O Hf O O O O Hf O O O O Hf O O O O O O Hf O Hf O O Hf O O O O Hf Hf Hf Hf Hf O Hf Hf Hf Hf O Hf Hf Hf O Hf O O O O Hf O Hf O O O O O O O O O O Hf O O Hf O Hf O O Rb O O La O O O O Rb O La O O La La La La O", "tags": "001001101000110110010000100110111011001001111000011011011100100101110101111211211112112222121222212212221121211121221122111221112212122211222112111111111111111111", "positions_angstrom": [[9.808, 4.388, 6.247], [6.827, 3.411, 8.041], [8.583, 9.249, 12.032], [0.954, 9.727, 6.694], [6.502, 7.398, 5.698], [4.821, 6.682, 10.161], [2.958, 4.467, 9.335], [2.878, 5.903, 8.603], [8.647, 7.369, 10.031], [0.759, 0.532, 5.709], [5.803, 4.938, 6.25], [9.678, 7.114, 7.702], [7.704, 6.59, 15.63], [4.259, 1.038, 11.845], [9.866, 4.404, 7.862], [3.08, 8.381, 9.427], [9.62, 1.199, 12.083], [4.779, 7.23, 7.536], [6.358, 0.833, 6.682], [8.518, 0.181, 11.395], [8.28, 4.0, 5.853], [10.03, 7.358, 6.139], [0.396, 3.266, 5.754], [7.738, 0.859, 7.581], [6.356, 4.488, 10.495], [0.888, 8.255, 6.013], [6.811, 3.658, 6.444], [10.063, 6.933, 10.781], [2.428, 9.811, 11.51], [4.859, 0.7, 7.399], [0.08, 4.199, 9.287], [2.925, 7.262, 11.859], [5.802, 2.992, 12.52], [3.263, 0.778, 7.833], [5.842, 3.459, 9.321], [3.126, 4.775, 10.938], [3.914, 7.117, 8.879], [10.159, 9.804, 7.716], [5.75, 1.662, 11.577], [6.037, 6.415, 6.894], [4.265, 3.652, 8.86], [9.987, 3.093, 10.315], [5.863, 2.007, 10.006], [1.606, 3.698, 9.027], [3.968, 6.08, 11.418], [0.844, 1.93, 6.559], [7.196, 6.24, 8.052], [6.655, 10.052, 5.701], [10.175, 5.834, 5.572], [1.648, 1.774, 11.28], [9.862, 6.66, 12.327], [2.39, 1.992, 7.122], [0.7, 8.081, 10.537], [2.877, 0.788, 10.997], [7.415, 8.677, 6.096], [7.011, 0.712, 11.835], [0.125, 5.613, 10.036], [3.215, 0.854, 9.433], [9.21, 0.554, 8.228], [8.287, 7.394, 8.471], [0.17, 2.394, 11.626], [6.299, 2.237, 5.838], [8.869, 8.301, 5.451], [2.239, 8.371, 10.825], [10.222, 1.77, 7.759], [7.427, 5.019, 13.072], [10.364, 6.581, 17.162], [6.243, 4.523, 12.144], [7.6, 8.695, 7.738], [8.884, 0.325, 9.798], [2.43, 9.941, 7.362], [10.778, 9.218, 15.633], [5.274, 5.377, 18.962], [8.69, 8.121, 19.0], [8.397, 2.743, 18.594], [6.891, 8.978, 24.621], [6.901, 4.132, 19.14], [1.704, 2.775, 18.388], [3.393, 8.981, 24.623], [8.3, 5.518, 18.754], [10.359, 5.385, 20.876], [1.506, 6.56, 20.521], [6.73, 2.596, 20.462], [5.138, 6.576, 22.618], [4.87, 8.287, 19.529], [1.788, 5.613, 18.771], [5.136, 2.578, 24.194], [10.389, 6.54, 24.579], [1.64, 9.3, 22.809], [3.39, 3.726, 24.632], [1.618, 0.169, 18.966], [6.887, 1.285, 24.565], [7.109, 9.142, 17.312], [3.39, 10.415, 23.089], [1.632, 1.33, 22.61], [6.892, 10.416, 23.092], [5.136, 1.325, 22.609], [3.612, 2.678, 20.172], [10.391, -0.08, 23.095], [10.391, 8.983, 24.627], [8.601, 0.145, 19.037], [5.141, 9.298, 22.803], [8.64, 1.329, 22.613], [5.141, 7.832, 24.199], [10.448, 9.409, 19.385], [8.691, 7.744, 16.937], [1.637, 2.578, 24.199], [1.872, 7.146, 17.173], [6.884, 3.726, 24.622], [1.712, 1.758, 20.183], [8.691, 6.659, 20.488], [8.714, 1.603, 20.436], [8.642, 7.832, 24.2], [6.973, 7.776, 20.756], [6.888, 5.166, 23.098], [3.388, 5.167, 23.105], [5.068, 1.387, 20.56], [1.333, 8.035, 15.332], [1.64, 7.834, 24.204], [10.388, 1.287, 24.57], [10.331, 0.18, 20.945], [5.21, 0.324, 18.76], [7.694, 1.892, 15.217], [10.39, 5.17, 23.106], [8.643, 6.578, 22.617], [5.238, 6.579, 20.538], [6.933, 5.291, 20.973], [2.864, 5.681, 16.384], [8.64, 4.052, 22.812], [8.644, 9.301, 22.807], [10.413, 9.22, 17.251], [3.39, 6.539, 24.576], [10.406, 2.659, 20.353], [3.386, 1.284, 24.56], [1.639, 4.053, 22.817], [6.893, 6.536, 24.57], [6.848, 9.222, 19.387], [3.442, 0.103, 20.898], [5.135, 4.049, 22.807], [8.638, 2.58, 24.199], [10.387, 3.729, 24.632], [3.405, 9.555, 18.87], [9.614, 3.811, 15.922], [1.636, 6.581, 22.622], [1.291, 5.532, 14.025], [3.383, 5.82, 20.995], [3.231, 8.773, 17.117], [7.439, 4.275, 15.524], [11.257, 0.136, 15.083], [0.309, 3.266, 12.936], [9.27, 8.734, 15.128], [5.013, 5.597, 12.535], [3.395, 9.621, 14.512], [6.824, 0.069, 20.951], [8.125, 7.492, 13.435], [10.384, 7.902, 20.741], [6.045, 3.364, 17.381], [9.916, 1.937, 14.634], [7.134, 1.11, 17.234], [10.346, 4.204, 18.229], [3.53, 4.128, 17.992], [1.883, 8.149, 19.252]]}, "run_times": ["melt and quench of 2 cells with the learned potential PET-MAD, 64 runs (162 atoms): 1,971 to 5,144 s each on 4 vCPUs (AMD EPYC, Intel Xeon).", "r²SCAN relaxation, 126 runs (162 atoms): 99 to 1,410 s each on 16 vCPUs (AMD EPYC, Intel Xeon).", "HSE06 single point, 4 runs (162 atoms): 381 to 1,614 s each on 16 vCPUs (AMD EPYC, Intel Xeon)."]}